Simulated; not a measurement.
{"formula": "MoO3", "space_group": "Cmcm", "property": "core-level shift in X-ray photoemission", "of": {"line": "Mo 3d", "reference": "molybdenum, in space group 229"}, "method": {"name": "r²SCAN without spin–orbit coupling, with a core electron taken out of one atom in a supercell of 72 atoms, and the valence electrons relaxed (ΔSCF). Our own script subtracts the reference crystal's result", "program": "VASP 6.6.1, with our DFT code and pydefect 0.10.1 for a charged supercell's images", "known_error": "In our tests on 16 lines of oxides with a gap, 11 shifts were 0.4 to 1.5 eV above the measured ones, by 1.1 on average, and the others, which were Ti's and those of the narrow-gap Bi₂O₂Se, were up to 0.8 below them."}, "notes": ["The hole leaves the supercell charged. The screening part includes a correction of +0.31 eV for its periodic images, with the electrons' permittivity of 4.1 to 10.0 that our DFT code gives in r²SCAN.", "Counted from the valence band's top, as the known error's measurements of such crystals are too, a shift tells as much of that top as of the atom's charge. Counted from the Fermi level, as most spectra are, the line would lie higher by up to that top's real distance from the conduction band. The top is r²SCAN's, whose error differs between kinds of state, so a small shift between two crystals with unlike tops may be the functional's.", "A positive shift is a higher binding energy than the reference's. The initial-state part is from the level's depth in the ground state, and the screening part is positive where the hole is screened less well than in the reference. Satellites, vibrations and surfaces are left out.", "The level's depth is from the crystal's own cell, and the screening part from two runs of the supercell with the same settings, with the hole and without. There the hole's atom is a species of its own, and the others may have softer PAW files.", "The reference was calculated at its measured structure."], "caution": "Some of these results are doubtful; see the notes after them.", "structure": {"cell": {"a": 3.744, "b": 14.083, "c": 3.725}, "sites": [["Mo", "4c", 0, 0.1058, 0.25], ["O", "4c", 0, 0.2239, 0.25], ["O", "4c", 0, 0.5847, 0.25], ["O", "4c", 0, 0.931, 0.25]], "relaxed_in": "r²SCAN+rVV10", "starting_structure": "a calculated one from the Materials Project"}, "values": {"binding_energy_from_the_valence_band_top_eV": 230.33, "binding_energy_shift_eV": 2.43, "initial_state_part_eV": 1.13, "screening_part_eV": 1.3, "counted_from": "the valence band's top", "reference_counted_from": "the Fermi level"}, "ground_state": {"method": "r²SCAN+rVV10", "program": "our DFT code", "energy_above_hull_meV_per_atom": 47, "magnetic_order": "none"}, "notes_on_the_results": {"notes": ["In r²SCAN, whose gaps are usually too narrow, the hole pulls an empty level down to the valence band, and 0.4 electrons fall into it. That makes the energy less sure than usual. If a real hole does so too, its line has satellites, and this is the energy of its best screened part.", "The remaining notes are on the crystal's structure and ground state.", "The crystal lies 47 meV per atom above another structure of this formula, in space group P2_1/c.", "In r²SCAN+rVV10, a gap as narrow as this crystal's is often half the real one, or less."]}, "run_times": {"this_property": ["Our DFT code, r²SCAN DFPT permittivity and Born charges with their ground state (8 atoms, 336 k-points, 900-point k-mesh for the density and further k-points of its own for the field's response): 49 s on 16 vCPUs (AMD EPYC).", "pydefect, image-charge correction: 2 s on 4 vCPUs (AMD EPYC).", "Its runs, timed or not, include those on its reference."]}}